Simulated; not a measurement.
{"material": "amorphous SiO₂/largely crystalline HfO₂ with an oxide layer of In", "family": "dipole layers between amorphous silica and largely crystalline hafnia", "design": {"dopant": "In", "codopant": null, "share": 50}, "added_cations_1e14_per_cm2": {"In": 7.26}, "method": "Learned potentials made this structure. NEP89 quenched the two films, and PET-MAD relaxed them, and then, with every mass set to 25 u, melted the middle of the stack at 5000 K, held it at 3200 K for 4.5 ps, cooled it to 1400 K in 9 ps and then to 100 K, and relaxed it. r²SCAN at 500 eV (PAW, Γ point, dipole correction) then relaxed it for up to 12 steps, towards 0.12 eV/Å. Atoms tagged 0 stayed where the potentials put them, and those tagged 2 moved as one body. The undoped stacks' and crystalline oxides' values were calculated beforehand in the DFT code, with the same PAW files. A threshold shift is the vacuum step of a blank, which is the same stack with a layer of HfO₂, less this stack's.", "check_against_measurements": "This method missed its check: for six elements, differences between mean shifts were 0.32 V off, where 0.25 was allowed and predicting no change gives 0.44. That supports a large change's direction, and not its size. The other quantities are unchecked. No measured shift was compared for In.", "limits": "There is no silicon channel, gate metal or fixed charge, and the layer was put at the interface by hand. The potentials have no explicit long-range electrostatics. PET-MAD's energies favour large dipoles more than r²SCAN's do, so it probably exaggerates differences between layers. The slab's free faces can set its gap. The melt's height is fixed by an assumed volume for each oxide, which the added thickness mostly repeats.", "note": "This is one small glass. Its step scatters from glass to glass by 0.6 to 1.2 V, depending on the layer, so only the mean of many is a prediction. A state's shares are as the DFT code divides it among the atoms, and another division would give other shares.", "zero_of_the_shifts": "The blank only adds HfO₂ to HfO₂, which should shift nothing, yet its vacuum step lies 0.26 ± 0.05 V from that of the stack with no layer, for an unknown cause. So the zero of these shifts is unsure by about that much, and those from the blank were mostly more negative than the measured ones. This layer's mean shift is negative from the blank and positive from the stack with no layer, so the calculation doesn't show which way it moves a threshold.", "threshold_shift_of_all_cells_V": {"mean": -0.026, "standard_error": 0.066, "cells": 124, "mean_from_the_stack_with_no_layer": 0.25}, "r2SCAN": {"vacuum_step_hafnia_less_silica_eV": -2.053, "slab_gap_eV": 2.836, "highest_filled_state_shares": {"O": 0.96, "Si": 0.02, "Hf": 0.0, "In": 0.02}, "lowest_empty_state_shares": {"O": 0.57, "Si": 0.02, "Hf": 0.06, "In": 0.35}, "threshold_shift_V": 0.125, "largest_force_left_eV_per_angstrom": 0.101, "dopants": {"In": {"effective_coordination_number": 4.56, "oxygen_bond_angstrom": 2.119, "share_of_its_oxygens_on_Si": 0.29, "share_of_its_oxygens_on_Hf": 0.71}}, "Si_O_Si_bridges": 41, "oxygens_on_one_Si": 14, "O_O_bonds": 0}, "structure_from_the_learned_potentials": {"cell_angstrom": [10.5, 10.5, 29.0], "elements": "O O O O Si O O Si Si Si O O Si O O O O Si Si O O O O O Si Si O Si O O O O O Si Si Si O Si Si Si Si O O O O O O Si O O O O O O O O O O Si Si Si O O Si O O Si O O O Si O O O O O Hf O O Hf O O O O Hf O O O O O O O Hf O Hf O Hf O O Hf O O Hf Hf Hf Hf O Hf Hf O O Hf O O Hf O O O O O O Hf Hf O Hf O O O O O Hf Hf Hf O O Hf O Hf O O Hf O O O In In In In In In O In O O O O O O O O O O O In", "tags": "10110100000110001001000101100101011111111000110110010101111011101001000121111222212212211111221112221112111221121212212121112112121222221221122211111111111111111111", "positions_angstrom": [[1.598, 9.878, 10.245], [8.428, 9.501, 7.469], [1.181, 2.401, 9.742], [2.467, 7.474, 10.243], [6.46, 1.243, 5.992], [4.695, 4.47, 15.857], [7.334, 5.438, 5.71], [0.918, 10.482, 6.507], [5.293, 10.36, 8.237], [8.407, 6.592, 6.168], [3.147, 2.494, 6.076], [0.713, 1.17, 16.33], [7.714, 8.702, 11.345], [2.041, 4.934, 6.046], [6.105, 4.55, 7.959], [6.341, 0.931, 7.585], [5.109, 10.254, 9.798], [0.314, 2.493, 8.319], [7.405, 8.448, 8.164], [8.319, 8.074, 16.49], [0.814, 1.424, 7.229], [8.409, 8.034, 5.337], [5.873, 8.886, 7.776], [4.726, 4.993, 10.373], [0.693, 5.272, 6.914], [5.044, 10.158, 11.382], [1.002, 3.556, 12.22], [3.574, 0.929, 6.121], [9.287, 2.164, 8.712], [5.184, 2.615, 9.576], [3.861, 0.274, 7.596], [3.677, 9.46, 11.815], [2.281, 0.068, 5.609], [0.399, 9.426, 9.242], [2.326, 8.797, 11.208], [0.822, 5.168, 12.306], [7.349, 6.366, 14.867], [1.101, 6.735, 9.67], [8.961, 1.244, 10.004], [8.73, 2.413, 15.049], [1.452, 8.612, 14.135], [7.872, 6.982, 7.66], [10.147, 10.115, 5.558], [5.003, 0.852, 5.323], [5.375, 1.175, 11.878], [10.469, 7.915, 9.645], [0.218, 3.897, 7.578], [6.159, 2.201, 10.815], [1.463, 1.144, 12.372], [9.927, 5.966, 6.142], [1.153, 6.205, 8.141], [5.564, 6.126, 12.54], [7.592, 0.254, 5.332], [8.002, 7.536, 12.416], [3.555, 4.084, 8.086], [7.372, 1.317, 10.24], [4.595, 3.799, 13.02], [6.586, 3.607, 11.513], [0.78, 2.203, 11.36], [6.264, 4.364, 6.328], [5.368, 4.673, 11.874], [9.667, 10.389, 9.483], [0.69, 5.616, 10.736], [4.898, 4.13, 9.0], [9.684, 1.888, 11.288], [6.743, 2.852, 5.878], [3.355, 4.049, 6.461], [0.9, 0.709, 19.218], [0.94, 9.397, 7.711], [4.732, 4.597, 5.772], [8.635, 9.6, 5.86], [7.531, 8.426, 9.781], [4.527, 9.586, 21.862], [3.254, 9.583, 17.772], [8.534, 1.13, 16.11], [8.026, 5.823, 17.85], [9.687, 4.468, 17.634], [7.296, 0.84, 23.622], [1.998, 9.584, 21.656], [0.756, 2.586, 23.244], [7.295, 7.842, 23.633], [0.006, 5.851, 19.029], [7.295, 4.335, 23.628], [4.852, 4.34, 23.67], [7.31, 10.064, 16.329], [4.852, 7.834, 23.673], [4.531, 2.588, 21.857], [8.254, 7.705, 19.788], [8.562, 0.938, 20.09], [10.226, 6.226, 16.58], [2.875, 4.43, 19.891], [0.87, 8.232, 18.731], [6.001, 2.587, 23.251], [9.774, 9.586, 21.865], [1.469, 1.378, 14.443], [5.538, 6.378, 18.315], [7.311, 2.526, 19.573], [4.854, 0.839, 23.673], [7.247, 6.095, 21.673], [5.999, 9.586, 23.254], [2.189, 5.682, 13.014], [3.094, 7.84, 20.075], [9.982, 1.202, 17.82], [0.75, 6.087, 23.247], [2.112, 2.475, 19.46], [6.599, 7.044, 16.727], [5.155, 7.699, 15.43], [3.413, 7.836, 22.142], [5.995, 6.087, 23.254], [8.384, 4.346, 20.077], [0.572, 3.165, 18.372], [8.66, 7.838, 22.155], [8.539, 2.748, 18.035], [7.245, 9.588, 21.669], [7.006, 5.761, 19.61], [4.53, 6.089, 21.854], [10.108, 4.34, 23.675], [5.63, 0.851, 16.061], [2.049, 7.84, 23.62], [6.182, 0.927, 19.016], [9.776, 6.09, 21.861], [1.9, 6.277, 19.474], [9.577, 7.587, 18.068], [3.316, 0.794, 20.01], [3.416, 4.338, 22.139], [8.656, 9.947, 11.678], [3.024, 2.55, 14.779], [2.002, 2.589, 21.656], [7.32, 9.441, 14.447], [2.049, 4.334, 23.613], [2.148, 9.609, 19.504], [3.418, 0.837, 22.139], [8.664, 4.339, 22.154], [10.109, 0.838, 23.673], [9.778, 2.59, 21.861], [0.754, 9.584, 23.246], [8.98, 9.871, 17.965], [8.666, 0.838, 22.151], [2.049, 0.835, 23.61], [3.494, 2.557, 18.002], [6.356, 7.545, 13.617], [2.0, 6.093, 21.66], [10.107, 7.835, 23.677], [7.251, 2.592, 21.667], [9.45, 6.62, 14.708], [3.2, 4.645, 14.36], [3.368, 7.878, 16.596], [4.296, 4.544, 17.954], [4.514, 0.738, 17.831], [7.394, 9.706, 19.484], [5.905, 4.02, 19.295], [5.304, 2.611, 14.823], [6.268, 8.96, 17.706], [10.026, 5.54, 13.15], [9.494, 3.659, 15.75], [6.151, 9.077, 11.926], [1.49, 8.385, 12.525], [2.102, 10.033, 14.542], [2.13, 7.477, 15.049], [9.804, 1.61, 14.037], [10.307, 8.638, 14.432], [7.312, 2.714, 14.389], [2.865, 6.15, 17.71], [9.124, 10.171, 13.596]]}, "structure_after_r2SCAN": {"cell_angstrom": [10.5, 10.5, 29.0], "elements": "O O O O Si O O Si Si Si O O Si O O O O Si Si O O O O O Si Si O Si O O O O O Si Si Si O Si Si Si Si O O O O O O Si O O O O O O O O O O Si Si Si O O Si O O Si O O O Si O O O O O Hf O O Hf O O O O Hf O O O O O O O Hf O Hf O Hf O O Hf O O Hf Hf Hf Hf O Hf Hf O O Hf O O Hf O O O O O O Hf Hf O Hf O O O O O Hf Hf Hf O O Hf O Hf O O Hf O O O In In In In In In O In O O O O O O O O O O O In", "tags": "10110100000110001001000101100101011111111000110110010101111011101001000121111222212212211111221112221112111221121212212121112112121222221221122211111111111111111111", "positions_angstrom": [[1.631, 9.907, 10.21], [8.428, 9.501, 7.469], [1.182, 2.435, 9.738], [2.468, 7.487, 10.239], [6.46, 1.243, 5.992], [4.676, 4.576, 15.764], [7.334, 5.438, 5.71], [0.918, 10.482, 6.507], [5.293, 10.36, 8.237], [8.407, 6.592, 6.168], [3.147, 2.494, 6.076], [0.652, 1.263, 16.263], [7.727, 8.718, 11.332], [2.041, 4.934, 6.046], [6.105, 4.55, 7.959], [6.341, 0.931, 7.585], [5.095, 10.284, 9.796], [0.314, 2.493, 8.319], [7.405, 8.448, 8.164], [8.178, 8.212, 16.384], [0.814, 1.424, 7.229], [8.409, 8.034, 5.337], [5.873, 8.886, 7.776], [4.724, 5.03, 10.338], [0.693, 5.272, 6.914], [5.033, 10.19, 11.372], [0.983, 3.593, 12.227], [3.574, 0.929, 6.121], [9.287, 2.164, 8.712], [5.169, 2.622, 9.59], [3.861, 0.274, 7.596], [3.684, 9.459, 11.823], [2.281, 0.068, 5.609], [0.411, 9.444, 9.237], [2.326, 8.823, 11.186], [0.832, 5.212, 12.266], [7.24, 6.469, 14.801], [1.103, 6.752, 9.656], [8.962, 1.249, 10.002], [8.697, 2.536, 14.926], [1.365, 8.708, 14.076], [7.872, 6.982, 7.66], [10.147, 10.115, 5.558], [5.003, 0.852, 5.323], [5.38, 1.199, 11.887], [10.479, 7.938, 9.654], [0.218, 3.897, 7.578], [6.163, 2.225, 10.813], [1.476, 1.18, 12.338], [9.927, 5.966, 6.142], [1.153, 6.205, 8.141], [5.541, 6.164, 12.484], [7.592, 0.254, 5.332], [7.984, 7.577, 12.443], [3.555, 4.084, 8.086], [7.372, 1.338, 10.245], [4.563, 3.843, 12.954], [6.588, 3.644, 11.487], [0.779, 2.247, 11.346], [6.264, 4.364, 6.328], [5.363, 4.707, 11.824], [9.678, 10.401, 9.48], [0.672, 5.62, 10.696], [4.898, 4.13, 9.0], [9.686, 1.907, 11.28], [6.743, 2.852, 5.878], [3.355, 4.049, 6.461], [0.743, 0.834, 19.117], [0.94, 9.397, 7.711], [4.732, 4.597, 5.772], [8.635, 9.6, 5.86], [7.546, 8.416, 9.777], [4.346, 9.715, 21.725], [3.118, 9.711, 17.641], [8.47, 1.231, 15.962], [7.867, 5.951, 17.737], [9.526, 4.609, 17.528], [7.115, 0.968, 23.485], [1.817, 9.713, 21.519], [0.575, 2.715, 23.107], [7.115, 7.971, 23.497], [-0.15, 5.996, 18.917], [7.115, 4.464, 23.491], [4.672, 4.469, 23.534], [7.212, 10.192, 16.219], [4.671, 7.963, 23.536], [4.35, 2.717, 21.72], [8.089, 7.832, 19.666], [8.394, 1.074, 19.96], [10.055, 6.362, 16.466], [2.714, 4.556, 19.767], [0.755, 8.357, 18.56], [5.82, 2.716, 23.114], [9.593, 9.714, 21.728], [1.448, 1.45, 14.389], [5.377, 6.51, 18.204], [7.147, 2.652, 19.428], [4.673, 0.967, 23.536], [7.066, 6.224, 21.536], [5.818, 9.715, 23.117], [2.236, 5.746, 12.884], [2.941, 7.968, 19.94], [9.854, 1.352, 17.694], [0.57, 6.216, 23.11], [1.95, 2.598, 19.33], [6.464, 7.165, 16.623], [5.019, 7.793, 15.304], [3.232, 7.965, 22.005], [5.814, 6.216, 23.117], [8.221, 4.47, 19.94], [0.396, 3.285, 18.271], [8.479, 7.967, 22.018], [8.356, 2.882, 17.88], [7.065, 9.717, 21.532], [6.846, 5.889, 19.486], [4.349, 6.217, 21.717], [9.927, 4.469, 23.538], [5.542, 0.981, 15.948], [1.868, 7.968, 23.483], [6.012, 1.055, 18.882], [9.595, 6.219, 21.724], [1.752, 6.409, 19.335], [9.446, 7.72, 17.943], [3.162, 0.921, 19.875], [3.235, 4.466, 22.002], [8.65, 9.977, 11.64], [2.982, 2.64, 14.726], [1.822, 2.718, 21.519], [7.22, 9.578, 14.348], [1.868, 4.462, 23.476], [2.001, 9.738, 19.359], [3.237, 0.966, 22.002], [8.483, 4.467, 22.017], [9.928, 0.967, 23.536], [9.598, 2.719, 21.724], [0.573, 9.713, 23.109], [8.846, 10.011, 17.861], [8.485, 0.966, 22.014], [1.868, 0.963, 23.473], [3.329, 2.686, 17.877], [6.236, 7.627, 13.545], [1.819, 6.222, 21.523], [9.926, 7.964, 23.541], [7.07, 2.721, 21.53], [9.324, 6.785, 14.558], [3.176, 4.731, 14.285], [3.236, 7.992, 16.486], [4.161, 4.658, 17.825], [4.363, 0.877, 17.673], [7.237, 9.836, 19.345], [5.744, 4.145, 19.175], [5.273, 2.698, 14.696], [6.119, 9.094, 17.574], [10.076, 5.61, 13.149], [9.433, 3.767, 15.665], [6.154, 9.105, 11.875], [1.434, 8.456, 12.478], [2.078, 10.092, 14.515], [1.977, 7.527, 14.981], [9.804, 1.746, 13.955], [10.226, 8.791, 14.358], [7.28, 2.809, 14.253], [2.716, 6.241, 17.575], [9.045, 10.34, 13.549]]}, "run_times": ["melt and quench of 2 cells with the learned potential PET-MAD, 64 runs (164 atoms): 2,241 to 4,167 s each on 4 vCPUs (AMD EPYC, Intel Xeon).", "r²SCAN relaxation, 127 runs (164 atoms): 98 to 1,196 s each on 16 vCPUs (AMD EPYC, Intel Xeon).", "HSE06 single point, 4 runs (164 atoms): 420 to 508 s each on 16 vCPUs (AMD EPYC)."]}